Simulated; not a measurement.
{"formula": "AgCrZrSe4", "space_group": "Imma", "property": "spontaneous polarisation and its reversal", "method": {"name": "the symmetry of the structure as r²SCAN relaxed it, within 0.03 Å", "program": "dft", "known_error": "A shallow polar well can be lost in this method, as that of SbSI, a real ferroelectric, was in our tests."}, "notes": ["The remaining notes are on the crystal's structure and ground state.", "r²SCAN can choose the wrong magnetic order, or give one to a crystal that really has none."], "caution": "The crystal's structure or ground state is in some doubt; see the notes after the results.", "structure": {"cell": {"a": 7.77, "b": 7.834, "c": 10.932}, "sites": [["Ag", "4e", 0, 0.25, 0.6361], ["Cr", "4c", 0.25, 0.25, 0.25], ["Zr", "4a", 0, 0, 0], ["Se", "8h", 0, 0.0338, 0.2453], ["Se", "8i", 0.2383, 0.25, 0.0132]], "relaxed_in": "r²SCAN", "starting_structure": "a calculated one, made by putting other elements into a structure from the Materials Project or the Crystallography Open Database and relaxing it with the learned potential PET-OMat"}, "values": {"spontaneous_polarisation_μC_per_cm2": 0}, "ground_state": {"method": "r²SCAN", "program": "dft", "energy_above_hull_meV_per_atom": 14, "magnetic_order": "antiferromagnetic"}, "notes_on_the_results": {"notes": ["The polar starting structure relaxes into one that isn't polar, and so has nothing to reverse.", "The remaining notes are on the crystal's structure and ground state.", "The crystal's relaxation began in space group Ima2 with 14 atoms in the primitive cell, and ended within 0.03 Å of the higher symmetry of space group Imma.", "Without a U, the gap in r²SCAN of a compound with moments on an open d shell can be several times too narrow."]}}